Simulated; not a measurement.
{"formula": "Sr2Cu3O4Cl2", "space_group": "I4/mmm", "property": "lattice thermal conductivity", "of": {"temperature_K": 600}, "method": {"name": "the phonons' Boltzmann equation with three-phonon, four-phonon and isotope scattering but none by spins, and wave-like tunnelling between branches, on forces from r²SCAN", "program": "The DFT code, phono3py 4.13 and FourPhonon 1.3, with our own scripts for the force constants", "known_error": "In our test of r²SCAN near 300 K on 7 crystals with such strongly damped phonons, it was typically a factor of 1.4 from the measured value, and mostly too low. None of those was a metal or a magnet, or held hydrogen."}, "notes": ["The conductivity is a mean over directions, for the perfect lattice as it is at 0 K, whether or not that survives to this temperature.", "The force constants were fitted to the forces in 80 randomly displaced supercells, without the long-range forces of Born charges, for which the crystal's gap in r²SCAN is too narrow.", "The strongest bonds set the cubic forces' share, which says little of a loosely held atom.", "The carriers' medians are weighted by the heat that each mode carries, and that of the free path needn't be the product of the other two. These medians follow whichever modes still carry the heat, so more scattering can raise them.", "The carriers' speed along a direction is only its part that way, and the figures that name no direction are of the mean.", "Branches are counted from the lowest at each wavevector.", "The phonons' mesh has 810 wavevectors, and a listed mode's share of the heat is that of all its equivalent wavevectors together. The modes nearest Γ also stand for the longer waves that the mesh misses, so their shares, and those of the lowest frequencies, depend on the mesh. The four-phonon rates are sampled at random, so the lifetime and share of a mode that is scattered mostly that way can be far off.", "Tunnelling between branches is in the conductivity, and is left out of the shares of the heat and of the medians.", "An element's sites are numbered in the order in which the structure lists them.", "The heat capacity and the diffusivity too are the vibrations' alone.", "Wavevectors q are in the reciprocal axes of the conventional cell.", "The remaining notes are on the crystal's structure and ground state.", "r²SCAN can choose the wrong magnetic order, or give one to a crystal that really has none."], "caution": "Some of these results are doubtful; see the notes after them.", "structure": {"cell": {"a": 5.442, "c": 12.76}, "sites": [["Sr", "4e", 0, 0, 0.3622], ["Cu", "2a", 0, 0, 0], ["Cu", "4c", 0, 0.5, 0], ["O", "8h", 0.2515, 0.2515, 0], ["Cl", "4d", 0, 0.5, 0.25]], "relaxed_in": "r²SCAN", "starting_structure": "a measured one from the Crystallography Open Database"}, "values": {"conductivity_W_per_m_K": 2.1, "conductivity_by_axis_W_per_m_K": {"a": 2.8, "b": 2.8, "c": 0.68}, "isotopically_pure_conductivity_W_per_m_K": 2.1, "conductivity_in_100_nm_grains_W_per_m_K": 1.9, "conductivity_by_axis_within_one_100_nm_grain_W_per_m_K": {"a": 2.6, "b": 2.6, "c": 0.57}, "frequency_below_which_heat_is_carried_in_100_nm_grains_cm-1": {"50%": 71, "90%": 308}, "percent_of_heat_by_the_lowest_three_branches_in_100_nm_grains": 59, "lattice_thermal_diffusivity_mm2_per_s": 0.92, "isochoric_heat_capacity_MJ_per_m3_K": 2.31, "heat_carriers": {"median_free_path_nm": 6.3, "median_speed_km_per_s": 2.8, "median_lifetime_ps": 2.5, "percent_of_heat_capacity_that_carries_half_the_heat": 2.1}, "heat_carriers_along_the_best_direction": {"median_speed_km_per_s": 2.3, "median_lifetime_ps": 2.4, "percent_of_heat_capacity_that_carries_half_the_heat": 1.5}, "heat_carriers_along_the_worst_direction": {"median_speed_km_per_s": 1.5, "median_lifetime_ps": 8.1, "percent_of_heat_capacity_that_carries_half_the_heat": 0.19}, "frequency_below_which_heat_is_carried_cm-1": {"50%": 63, "90%": 297}, "percent_of_heat_by_frequency_cm-1": {"0 to 50": 35, "50 to 100": 32, "100 to 150": 7, "150 to 200": 4, "200 to 250": 5, "250 to 300": 7, "300 to 350": 1, "350 to 400": 1, "400 to 450": 1, "450 to 500": 2, "over 500": 5}, "percent_of_heat_by_branch": {"1": 17, "2": 21, "3": 25, "4": 2, "5": 2, "6": 2, "7 to 33": 30}, "modes_that_carry_the_most_heat": [{"branch": 3, "at": "q = (1/9, 0, 1/5)", "equivalent_wavevectors": 8, "frequency_cm-1": 48, "speed_km_per_s": 6.0, "lifetime_ps": 6.8, "percent_of_heat": 4.9}, {"branch": 3, "at": "q = (1/9, 0, 0)", "equivalent_wavevectors": 4, "frequency_cm-1": 46, "speed_km_per_s": 6.2, "lifetime_ps": 7.1, "percent_of_heat": 3.4}, {"branch": 3, "at": "q = (1/9, 0, 2/5)", "equivalent_wavevectors": 8, "frequency_cm-1": 53, "speed_km_per_s": 5.6, "lifetime_ps": 5.6, "percent_of_heat": 2.6}, {"branch": 2, "at": "q = (1/9, 1/9, 1/5)", "equivalent_wavevectors": 8, "frequency_cm-1": 38, "speed_km_per_s": 3.5, "lifetime_ps": 10, "percent_of_heat": 2.2}, {"branch": 2, "at": "q = (1/9, 0, 1/5)", "equivalent_wavevectors": 8, "frequency_cm-1": 26, "speed_km_per_s": 3.2, "lifetime_ps": 9.1, "percent_of_heat": 1.9}, {"branch": 2, "at": "q = (1/9, 1/9, 0)", "equivalent_wavevectors": 4, "frequency_cm-1": 37, "speed_km_per_s": 3.6, "lifetime_ps": 11, "percent_of_heat": 1.5}, {"branch": 1, "at": "q = (1/9, 0, 0)", "equivalent_wavevectors": 4, "frequency_cm-1": 14, "speed_km_per_s": 2.1, "lifetime_ps": 27, "percent_of_heat": 1.5}, {"branch": 2, "at": "q = (1/9, 0, 0)", "equivalent_wavevectors": 4, "frequency_cm-1": 24, "speed_km_per_s": 3.4, "lifetime_ps": 9.9, "percent_of_heat": 1.5}], "heat_capacity_weighted_anharmonic_linewidth_percent_of_frequency": 6.8, "cubic_forces_at_classical_thermal_displacements_percent_of_harmonic": 28, "four_phonon_percent_of_heat_carrying_phonons_scattering": 16, "tunnelling_percent_of_conductivity": 18}, "ground_state": {"method": "r²SCAN", "program": "dft", "energy_above_hull_meV_per_atom": 23, "magnetic_order": "ferrimagnetic", "kind_of_order_is_decided_in_this_method": false}, "notes_on_the_results": {"notes": ["The forces are those of the ferrimagnetic state that was calculated, at 0 K. Its spins then have less symmetry than the crystal, so the fit averages the force constants over their domains, and misses the harmonic forces by 3.6%. Heat that the spins carry is left out, and so is their scattering of phonons. That scattering would lower the lattice's part, above all where the spins are disordered. In our test at 300 K, MnF₂, MnO and MnTe, and NiO and Fe₂O₃ with a U, came out at 0.7 to 1.4 times their measured conductivities, but Cr₂O₃ at 3.4 times.", "The conductivity would be 19% higher without four-phonon scattering, and unchanged in the relaxation-time approximation.", "Our own correction for the longest sound waves, which phono3py's mesh samples poorly, gives 8% of the conductivity.", "The grains' walls are taken to scatter every phonon. The conductivity in grains includes 0.37 W/(m K) of tunnelling, which was calculated again with the walls' scattering added to the modes' widths. The values by axis within one grain include tunnelling.", "Tunnelling isn't calculated again for the mean values without four-phonon scattering and with one isotope of each element, but is held at 0.37 W/(m K).", "By the fitted force constants, the lowest optical mode at Γ is 105 cm⁻¹, moving the atoms mostly perpendicular to c, with 48% of its kinetic energy on Cl, 33% on Cu (20% on Cu2 and 12% on Cu1) and 11% on Sr; and the lowest mode of the waves that double the cell, at the zone-boundary point q = (0, 0, 1), is 40 cm⁻¹, moving the atoms mostly perpendicular to c, with 52% of its kinetic energy on Cu (34% on Cu2 and 18% on Cu1), 28% on Sr and 17% on O. A mode can be low because its atoms are heavy, so these shares needn't show which atom is held most loosely.", "At 600 K its phonons are strongly damped. Heat then also shifts their frequencies, which is left out, and can change the value by a third or more.", "A separate calculation of its harmonic spectrum, by frozen waves, found no imaginary mode at its own wavevectors.", "The remaining notes are on the crystal's structure and ground state.", "The magnetic order is undecided, since the lowest states are too close to rank with confidence.", "Without a U, the gap in r²SCAN of a compound with moments on an open d shell can be several times too narrow."]}, "run_times": {"this_property": ["Drawing of randomly displaced supercells: 1 s on 4 vCPUs (AMD EPYC).", "r²SCAN single point, 84 runs (spin-polarised): from 27 s (33 atoms, 32 k-points) to 3.2 min (55 atoms, 24 k-points) on 16 vCPUs, summing to 82 min.", "phono3py and FourPhonon, phonon Boltzmann transport with three-phonon scattering and randomly sampled four-phonon processes, after a fit of force constants to given forces (11 atoms, 810 three-phonon q-points): 3.1 min on 16 vCPUs (AMD EPYC).", "Together these used 23 vCPU-hours."]}}